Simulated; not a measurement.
{"formula": "TbPO4", "space_group": "I4_1/amd", "property": "point defect", "of": {"defect": "Zr on Tb's site"}, "method": {"name": "r²SCAN supercell at one k-point, searched from several starting structures in PBEsol, corrected for its size, and set against HSE06's band edges", "program": "VASP 6.6.1, with our DFT code for the band edges and the permittivity, and pydefect 0.10.1 for the correction"}, "notes": ["Charges from +1 to −1 were calculated, in a supercell of 72 atoms whose images lie 9.8 Å apart. There, at one mean-value k-point, away from Γ, VASP relaxed 13 defect structures with PBEsol, and then, with r²SCAN, the best at each charge that the defect held. A relaxation stops, often at its first step in the second functional, once it is predicted to gain under 4 meV more in the first or 8 meV in the second, and that gain is counted. One that runs out of steps may have up to 50 meV left. The size correction (after Kumagai and Oba) uses a static permittivity of 8.1 to 9.1 by axis.", "Aligned by the mean electrostatic potential, HSE06's valence-band top lies 0.82 eV below r²SCAN's, and its conduction-band bottom 0.34 eV above r²SCAN's, whose gap is 6.72 eV with the supercell's settings. The 4f electrons of Tb are held in the core, so any band edge, level or trapping that they would bring is left out. Unless it is said below, a deep level stays put while those edges move, so its depth changes by that edge's shift.", "The competing phases have Tb only as trivalent, so a real phase with another valence could raise the defect's least cost.", "Where Zr has a partly filled d or f shell, its levels are less sure, since r²SCAN misplaces such a shell.", "Each charge's spin was chosen at a k-point that splits degenerate levels, and in PBEsol unless another came close there, so a higher one may be the true one. Only the nearest neighbours are listed, so longer bonds may be left out. HSE06 often makes so wide a gap too narrow, by a few tenths of an eV or, in the widest, by over 2 eV, so levels may lie further from one edge or both than is given, and one just inside the true gap may be missed. The edges' error also passes into the formation energies of charged states, and of those with a shallow or localised carrier.", "The remaining notes are on the crystal's structure and ground state.", "Tb is calculated as trivalent, with its 4f electrons held in the core, so their moment and levels are left out. Its PAW file is pslibrary's, regenerated with an added f projector that was set by agreement with VASP.", "Tb's filled 4f level can really lie above the anions' bands, and narrow the gap greatly.", "The gap in r²SCAN is usually too narrow, unless a real 4f level lies inside it."], "caution": "Some of these results are doubtful; see the notes after them.", "structure": {"origin_choice": 2, "cell": {"a": 6.925, "c": 6.044}, "sites": [["Tb", "4a", 0, 0.75, 0.125], ["P", "4b", 0, 0.25, 0.375], ["O", "16h", 0, 0.0757, 0.2164]], "relaxed_in": "r²SCAN", "starting_structure": "a measured one from the Crystallography Open Database"}, "values": {"host_band_gap_eV": 7.88, "stable_charges": [1, 0, -1], "transition_levels": [{"charges": "+1/0", "above_valence_band_eV": 5.13, "below_conduction_band_eV": 2.75}, {"charges": "0/-1", "above_valence_band_eV": 7.11, "below_conduction_band_eV": 0.77}], "formation_energy_with_fermi_level_at_valence_band_top_eV": {"+1": -3.57, "0": 1.56, "-1": 8.67}, "formation_energy_with_fermi_level_in_mid_gap_eV": 0.37, "growth_for_these_energies": {"favours_the_defect": "most", "chemical_potentials_from_elements_at_0_K_eV": {"Zr": -4.14, "Tb": -5.72}, "in_equilibrium_with": ["elemental P", "solid ZrO₂ from the Materials Project", "solid Zr₂O(PO₄)₂ from the Materials Project"]}, "unpaired_electrons_outside_4f_shells": {"+1": 0, "0": 1, "-1": 2}, "capture_of_a_carrier": {"charge_before": 0, "captures": "hole", "zero_phonon_line_eV": 5.13, "relaxation_energy_eV": 0.9, "mean_phonon_energy_meV": 93, "huang_rhys_factor": 9.7, "classical_barrier_to_nonradiative_capture_eV": 4.96, "emission_peak_if_radiative_eV": 4.23, "emission_width_at_300_K_eV": 0.7}}, "ground_state": {"method": "r²SCAN", "program": "our DFT code", "energy_above_hull_meV_per_atom": 0, "magnetic_order_without_4f_moments": "none"}, "notes_on_the_results": {"notes": ["At a charge of +1, it has 8 O at 2.22 to 2.28 Å, where Tb had 8 O at 2.32 to 2.39 Å. At a charge of 0, with one unpaired electron and 96% of the atoms' spin on one Zr, it has 8 O at 2.30 to 2.33 Å, where Tb had 8 O at 2.32 to 2.39 Å. At a charge of −1, with two unpaired electrons and 82% of the atoms' spin on one Zr, it has 8 O at 2.24 to 2.67 Å, where Tb had 8 O at 2.32 to 2.39 Å, and lies 0.3 Å off the site.", "At a charge of 0 the defect can capture a hole from the valence-band top, which frees 5.13 eV. The atoms then move, by 1.5 amu^½ Å in mass-weighted distance, and give 0.90 eV to phonons, so the emission peaks at 4.23 eV. Of that relaxation, 0.43 eV is the correction for the cell's size, mostly for the ions' polarisation beyond it. The motion and its forces are only those within the cell. By the forces that set off that motion, the phonons' mean energy is 93 meV, and so the Huang–Rhys factor is 9.7. That makes the band 0.68 eV wide at half its height in the cold, and 0.70 eV at 300 K. The two states' parabolas cross 5.0 eV up, which is the classical barrier to capture without light. Any error in HSE06's gap passes into these energies. Stiff modes rule the phonons' mean energy, so the Huang–Rhys factor is a lower bound. This isn't the light of a transition within Zr's own d or f shells, which wasn't calculated. The hole is taken from its band's edge, though by this method it first traps itself in this crystal, by 0.53 eV, which would lower the zero-phonon line by as much. In our tests in GaN, this method's emission peaks were 0.15 to 0.9 eV too low.", "O₂ is taken as no richer than at 1000 K and 1 bar, and all else is at 0 K. With the Fermi level less than 3.57 eV above the valence-band top its energy is below zero, so it would form until it had pushed the Fermi level back.", "The remaining notes are on the crystal's structure and ground state.", "Only estimates put some other structures of this formula higher, so one may still be lower. They rest partly on a stored DFT result in VASP's r²SCAN, shifted by a fit to the scale of our DFT code's r²SCAN, and partly on a structure that a learned potential relaxed, and DFT didn't."], "on_the_method": {"known_error": "Twenty donors' levels were 0.15 eV from measured ones on average, but the seven deeper than 0.1 eV were 0.4 off and the worst 1.4; formation energies were 0.5 eV off for Schottky and Frenkel pairs, nearly all in halides, and a like calculation of neutral oxygen vacancies was 0.8 eV off."}}, "run_times": {"this_property": ["Our DFT code, r²SCAN single point (12 atoms, 4×4×4 k-mesh): 8 s on 4 vCPUs (Intel Xeon).", "Our DFT code, HSE06 single point with band energies (12 atoms, 32 k-points, bands at 2 k-points): 18 s on 16 vCPUs (Intel Xeon).", "Our DFT code, r²SCAN single point with band energies (12 atoms, 5×5×5 k-mesh, bands at 4 k-points): 9 s on 4 vCPUs (Intel Xeon).", "Our DFT code, r²SCAN DFPT Γ-point phonons, permittivity and Born charges with their ground state (12 atoms, 4×4×4 k-mesh): 43 s on 16 vCPUs (AMD EPYC).", "pydefect, finite-size charge corrections, 14 runs: 2 to 3 s each on 4 vCPUs, summing to 30 s.", "Its runs, timed or not, include those on the perfect crystal, and any on an element, but not those behind its hull of competing phases."]}}